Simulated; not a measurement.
{"formula": "SiAs4Se8", "space_group": "F-43m", "property": "point defect", "of": {"defect": "Se on As's site"}, "method": {"name": "DD-RSH-CAM supercell at one k-point, with the atoms held where r²SCAN+rVV10 left them after a search in PBEsol, and corrected for its size", "program": "VASP 6.6.1, with our DFT code for the band gap and the permittivities, our DFT code for the step to the valence-band top, and pydefect 0.10.1 for the correction", "known_error": "This sort of defect wasn't checked systematically, but donors' levels deeper than 0.1 eV were 0.4 eV from measured ones on average, and anion vacancies' 0.2 eV. Any check of this hybrid's levels against measurement, here or in the notes, used r²SCAN's step from the supercell's highest filled level to the valence-band top. None was repeated with the hybrid's own step, which is used here. That step is calculated in our DFT code, and is taken to be the same in VASP."}, "notes": ["Charges from +1 to −1 were calculated, in a supercell of 52 atoms whose images lie 10.9 Å apart. There, at one mean-value k-point, away from Γ, VASP relaxed twelve defect structures with PBEsol, and then, with r²SCAN+rVV10, the best at each charge that the defect held. A relaxation stops, often at its first step in the second functional, once it is predicted to gain under 4 meV more in the first or 8 meV in the second, and that gain is counted. One that runs out of steps may have up to 50 meV left. The size correction (after Kumagai and Oba) uses a static permittivity of 28.", "Only the nearest neighbours are listed, so longer bonds may be left out."], "caution": "Some of these results are doubtful; see the notes after them.", "values": {"host_band_gap_eV": 1.0, "stable_charges": [1, 0, -1], "transition_levels": [{"charges": "+1/0", "above_valence_band_eV": 0.63, "below_conduction_band_eV": 0.37}, {"charges": "0/-1", "above_valence_band_eV": 0.81, "below_conduction_band_eV": 0.19}]}, "structure": {"cell": {"a": 10.911}, "sites": [["Si", "4a", 0, 0, 0], ["As", "16e", 0.3853, 0.3853, 0.3853], ["Se", "16e", 0.1207, 0.1207, 0.1207], ["Se", "16e", 0.6193, 0.6193, 0.6193]], "relaxed_in": "r²SCAN+rVV10", "starting_structure": "a calculated one from the Open Quantum Materials Database"}, "ground_state": {"method": "r²SCAN+rVV10", "program": "our DFT code", "energy_above_hull_meV_per_atom": 49, "magnetic_order": "none"}, "notes_on_the_results": {"notes": ["VASP then ran DD-RSH-CAM on four of the defect's structures and on the perfect cell, with the atoms held. Those are the states that were stable in r²SCAN or might become so, and the hybrid hasn't tested any other charge. The valence-band top is the perfect cell's highest level, moved by DD-RSH-CAM's own step from its k-point to the true top, and the gap of 1.0 eV is DD-RSH-CAM's by our DFT code. The step from the perfect cell's highest filled level to the valence-band top is 0.39 eV, by two DD-RSH-CAM runs in our DFT code on r²SCAN+rVV10's structures: the perfect supercell at its one k-point, and the crystal's own cell on a k-mesh. Having only one k-point shifts that level, usually downwards through the exact exchange, and counting the step from it cancels that error. DD-RSH-CAM's share of exact exchange falls from 100% at short range to 8% at long range, which is the inverse of the crystal's electronic permittivity, and is half way between at 0.4 Å.", "As the Fermi level rises through the gap, the defect's charge goes from +1 to 0, then −1. (+1/0) lies 0.63 eV above the valence-band top and 0.37 eV below the conduction-band bottom. (0/−1) lies 0.81 eV above the valence-band top and 0.19 eV below the conduction-band bottom.", "Counting from the valence-band top, the study from r²SCAN+rVV10's energies, in HSE06's gap of 1.0 eV, has (+1/0) at 0.61 eV; (0/−1) at 0.78 eV. That puts (+1/0) 0.42 eV and (0/−1) 0.25 eV below HSE06's conduction-band bottom.", "At a charge of +1, it has 6 Se at 2.52 to 2.92 Å, where As had 6 Se at 2.56 to 2.89 Å. At a charge of 0, with one unpaired electron and 77% of the atoms' spin on three Se, it has 5 Se at 2.46 to 2.99 Å, where As had 6 Se at 2.56 to 2.89 Å (of which 1 Se is now 3.09 Å away). At a charge of −1, it has 3 Se at 2.39 to 2.87 Å, where As had 6 Se at 2.56 to 2.89 Å (of which 3 Se are now 3.40 to 3.51 Å away), and lies 1.0 Å off the site.", "The charge 0 is stable by only 0.09 eV, which is within this method's error, so it may not be stable at all.", "The remaining notes are on the crystal's structure and ground state.", "At its size, the gap in r²SCAN+rVV10 is typically 20 to 40% too narrow, by our tests, and can be under half the real one."]}, "run_times": {"this_property": ["Our DFT code, r²SCAN DFPT permittivity and Born charges with their ground state (13 atoms, 4×4×4 k-mesh, 6×6×6 k-mesh for the density and further k-points of its own for the field's response): 38 s on 16 vCPUs (AMD EPYC).", "Our DFT code, RPA@r²SCAN dielectric matrix at one q-point with its ground state (13 atoms, 1 k-point, 1,355 empty bands, 150 eV screening cutoff): 23 s on 16 vCPUs (Intel Xeon).", "Our DFT code, DD-RSH-CAM single point (13 atoms, 4×4×4 k-mesh): 63 s on 16 vCPUs (AMD EPYC).", "Our DFT code, r²SCAN single point, 2 runs (13 atoms): 17 s (5×5×5 k-mesh) and 18 s (3×3×3 k-mesh) on 4 vCPUs (Intel Xeon Platinum 8259CL).", "Our DFT code, r²SCAN single point with band energies, 2 runs (13 atoms, 4×4×4 k-mesh): 17 s (bands at 21 k-points) and 30 s (bands at 34 k-points) on 4 vCPUs.", "Our DFT code, HSE06 single point (13 atoms, 4×4×4 k-mesh): 64 s on 16 vCPUs (AMD EPYC).", "Our DFT code, r²SCAN single point with band energies (13 atoms, 4×4×4 k-mesh, bands at 4 k-points): 14 s on 4 vCPUs (AMD EPYC).", "Our DFT code, r²SCAN DFPT Γ-point phonons, permittivity and Born charges with their ground state (13 atoms, 4×4×4 k-mesh, 6×6×6 k-mesh for the density and further k-points of its own for the field's response): 80 s on 16 vCPUs (AMD EPYC).", "pydefect, finite-size charge corrections, 21 runs: 2 to 4 s each on 4 vCPUs, summing to 49 s.", "Our DFT code, DD-RSH-CAM single point of the perfect supercell for the step to the valence-band top (52 atoms, 1 k-point): 52 s on 16 vCPUs (Intel Xeon).", "Our DFT code, DD-RSH-CAM single point with band edges for the step to the valence-band top (13 atoms, 80 k-points): 2.4 min on 16 vCPUs (Intel Xeon).", "Its runs, timed or not, include those on the perfect crystal, and the semilocal search for the defect's structures."]}}